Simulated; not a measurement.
{"formula": "MnPdGe", "space_group": "P-62m", "property": "orbital make-up of the electronic states", "method": {"name": "r²SCAN, with Löwdin's projections of the states", "program": "our DFT code", "known_error": "In our tests on 61 crystals, our DFT code and VASP agreed within 0.05 eV on a centre and 1 point on a share nine times in ten, but another choice of orbitals often changes a share by 10 to 60% of itself, and typically moves a centre by 0.1 eV, or by 0.3 for an early metal's d and 0.7 for a metal's p."}, "notes": ["Our DFT code projects the states on free atoms' orbitals, made orthogonal by Löwdin's method, and our own script averages over energy, so counts and shares are approximate.", "A shell's centre is the mean energy of the middle 80% of its filled states, over all its element's atoms, and its marks are the means around their 10% and 90% points. Its count includes its share of the bonds, so a formally empty shell has one too.", "Energies are from the Fermi level, and states are counted down to −12 eV, or −17 for Ge 4s and Ge 4p. A shell may have gaps between its marks, so its centre is a mean and needn't be a level. Weight in a distant band can pull a mark far out, and the centre too.", "Densities of states are of both spins, and are converged to about 5%, except beside narrow peaks and in dips. Those at the Fermi level are averaged over about 0.1 eV, so beside a steep edge they take in its tail.", "The rest of the states lies in shells that aren't named, such as most elements' outer s, or in no orbital, as between the atoms. Most metals' empty p shells aren't projected on, so their neighbours' counts and shares take in part of that weight.", "The remaining notes are on the crystal's structure and ground state.", "r²SCAN can give a metal moments that are too large, or that the real one lacks, and can choose the wrong order.", "r²SCAN's large moments on Mn made several metals' volumes over 5% too large in our tests."], "values": {"filled_shells": {"Mn 3d": {"electrons_per_atom": 5.5, "centre_eV": -3.28, "lower_mark_eV": -4.9, "upper_mark_eV": -1.5}, "Pd 4d": {"electrons_per_atom": 9.3, "centre_eV": -3.96, "lower_mark_eV": -5.8, "upper_mark_eV": -2.1}, "Ge 4s": {"electrons_per_atom": 1.5, "centre_eV": -9.49, "lower_mark_eV": -11.0, "upper_mark_eV": -3.0}, "Ge 4p": {"electrons_per_atom": 3.2, "centre_eV": -3.89, "lower_mark_eV": -6.3, "upper_mark_eV": -0.8}}, "states_at_the_fermi_level_per_eV_per_atom": 0.41, "mean_states_per_eV_per_atom_in_ranges_from_the_fermi_level": {"−1.5 to 0 eV": 0.41, "−0.3 to 0 eV": 0.43, "0 to 0.3 eV": 0.4, "0 to 1.5 eV": 0.54}, "shares_at_the_fermi_level_percent": {"Ge 4p": 35, "Mn 3d": 29, "Pd 4d": 22, "Ge 4s": 5, "the rest": 9}, "states_at_the_fermi_level_per_eV_per_atom_of_its_element": {"Mn 3d": 0.36, "Pd 4d": 0.28, "Ge 4s": 0.062, "Ge 4p": 0.43}}, "structure": {"cell": {"a": 6.617, "c": 3.653}, "sites": [["Mn", "3f", 0.4112, 0, 0], ["Pd", "3g", 0.7395, 0, 0.5], ["Ge", "1a", 0, 0, 0], ["Ge", "2d", "1/3", "2/3", 0.5]], "relaxed_in": "r²SCAN", "starting_structure": "a measured one from the Crystallography Open Database"}, "ground_state": {"method": "r²SCAN", "program": "our DFT code", "energy_above_hull_meV_per_atom": 0, "magnetic_order": "ferromagnetic"}, "notes_on_the_results": {"notes": ["Within 1.5 eV of the Fermi level the density of states, per eV and atom and averaged over about 0.1 eV, is highest (1.19) at +1.20 eV. It stays above half of that from +0.98 to +1.38 eV. Within 1.5 eV of the Fermi level it is lowest (0.27) at +0.60 eV."]}, "run_times": {"this_property": ["Our DFT code, r²SCAN single point with density of states (9 atoms, 360 k-points, 2,592-point k-mesh for the density of states, spin-polarised): 54 s on 16 vCPUs (AMD EPYC)."]}}